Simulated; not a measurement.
{"formula": "CuScS2", "space_group": "P3m1", "property": "Seebeck coefficient against doping and temperature", "of": {"carriers": "holes"}, "method": {"name": "Boltzmann equation at a constant relaxation time, on r²SCAN's bands with spin–orbit coupling", "program": "The DFT code and BoltzTraP2 26.3.1"}, "notes": ["BoltzTraP2 interpolated the bands from 206 k-points that symmetry leaves distinct, and misses further points near the edges by about 2 meV.", "Each mass is that of one parabolic band with as many holes and the same conductivity or Seebeck coefficient. Those are of the holes alone, and count the undoped crystal's own among them.", "The values without an axis are for grains of all orientations side by side.", "While one sign of carrier conducts, the coefficient depends on how the relaxation time changes with energy, and not on its length. The second set of values has scattering in proportion to the density of states, which in doped crystals missed measurements by more, nearly always falling short, and sometimes had the wrong sign.", "Doping only moves the Fermi level in the static crystal's bands, which is crude at 10²¹ per cm³. Phonon drag and polarons are left out, and whether the crystal can be so doped or so heated isn't calculated.", "The remaining notes are on the crystal's structure and ground state.", "r²SCAN puts Cu's and Ag's filled d levels too high, so such a compound's gap is typically 0.6 to 1.1 eV too narrow, and can close."], "caution": "Some of these results are doubtful; see the notes after them.", "structure": {"cell": {"a": 3.735, "c": 5.997}, "sites": [["Cu", "1a", 0, 0, 0], ["Sc", "1b", "1/3", "2/3", 0.3989], ["S", "1a", 0, 0, 0.6232], ["S", "1c", "2/3", "1/3", 0.1401]], "relaxed_in": "r²SCAN", "starting_structure": "a measured one from the Crystallography Open Database"}, "values": {"net_doping_per_cm3": [1e+18, 1e+19, 1e+20, 1e+21], "seebeck_coefficient_microvolt_per_K": {"300 K": [546, 352, 182, 65], "600 K": [669, 472, 280, 118], "900 K": [556, 530, 337, 157]}, "seebeck_coefficient_with_scattering_by_density_of_states_microvolt_per_K": {"300 K": [435, 246, 103, 44], "600 K": [578, 382, 203, 78], "900 K": [543, 454, 265, 107]}, "seebeck_coefficient_by_axis_microvolt_per_K": {"a": {"300 K": [529, 335, 168, 70], "600 K": [662, 465, 277, 124], "900 K": [515, 532, 340, 165]}, "c": {"300 K": [584, 389, 207, 59], "600 K": [680, 482, 286, 108], "900 K": [624, 527, 331, 144]}}, "conductivity_over_relaxation_time_1e18_per_ohm_m_s": {"300 K": [0.03, 0.3, 2.8, 27], "600 K": [0.027, 0.27, 2.7, 26], "900 K": [0.033, 0.27, 2.6, 26]}, "conductivity_over_relaxation_time_by_axis_1e18_per_ohm_m_s": {"a": {"300 K": [0.031, 0.3, 2.6, 23], "600 K": [0.025, 0.25, 2.4, 24], "900 K": [0.031, 0.24, 2.4, 24]}, "c": {"300 K": [0.028, 0.28, 3.1, 33], "600 K": [0.032, 0.32, 3.2, 32], "900 K": [0.037, 0.31, 3.1, 30]}}, "undoped_seebeck_coefficient_microvolt_per_K": {"600 K": -47, "900 K": -2}, "undoped_seebeck_coefficient_with_scattering_by_density_of_states_microvolt_per_K": {"600 K": 207, "900 K": 159}, "undoped_seebeck_coefficient_by_axis_microvolt_per_K": {"a": {"600 K": -163, "900 K": -111}, "c": {"600 K": 201, "900 K": 246}}, "undoped_conductivity_over_relaxation_time_1e18_per_ohm_m_s": {"600 K": 0.00031, "900 K": 0.02}, "undoped_conductivity_over_relaxation_time_by_axis_1e18_per_ohm_m_s": {"a": {"600 K": 0.00032, "900 K": 0.021}, "c": {"600 K": 0.0003, "900 K": 0.018}}, "undoped_carriers_of_each_sign_per_cm3": {"600 K": 5500000000000000.0, "900 K": 3.8e+17}, "fermi_level_below_the_valence_band_top_eV": {"300 K": [-0.09, -0.03, 0.05, 0.2], "600 K": [-0.25, -0.13, 0.0, 0.19], "900 K": [-0.43, -0.26, -0.07, 0.16]}, "conductivity_mass_in_electron_masses": {"300 K": [0.95, 0.95, 1.0, 1.1], "600 K": [1.0, 1.0, 1.0, 1.1], "900 K": [1.1, 1.1, 1.1, 1.1]}, "seebeck_mass_in_electron_masses": {"300 K": [1.5, 1.5, 1.8, 2.2], "600 K": [1.9, 2.0, 2.0, 2.2], "900 K": [2.1, 2.1, 2.1, 2.2]}, "highest_power_factor_over_relaxation_time_1e10_W_per_m_K2_s": {"300 K": 12, "600 K": 37, "900 K": 64}, "doping_at_that_power_factor_per_cm3": {"300 K": 6e+20, "600 K": 9e+20, "900 K": 1e+21}, "seebeck_coefficient_at_that_power_factor_microvolt_per_K": {"300 K": 91, "600 K": 122, "900 K": 157}, "with_a_coefficient_of_at_least_100_microvolt_per_K": {"highest_power_factor_over_relaxation_time_1e10_W_per_m_K2_s": {"300 K": 12}, "doping_at_that_power_factor_per_cm3": {"300 K": 4e+20}, "seebeck_coefficient_at_that_power_factor_microvolt_per_K": {"300 K": 101}}, "gap_of_these_bands_eV": 1.07}, "ground_state": {"method": "r²SCAN", "program": "dft", "energy_above_hull_meV_per_atom": 0, "magnetic_order": "none"}, "notes_on_the_results": {"notes": ["The undoped crystal's own electrons and holes change the coefficient by 10 μV/K or more up to 10¹⁸ per cm³ at 900 K, and the second set's often at heavier doping and lower temperature too. Those values hang on the gap, and on giving electrons and holes the same relaxation time. r²SCAN usually makes a gap too narrow. HSE06 gives these bands a gap of 1.89 eV.", "The bands have a gap of 1.07 eV, against a gap of 1.09 eV without spin–orbit coupling.", "Within 0.3 eV of their top, the valence bands have maxima at Γ (one valley), at Γ (one valley, 0.02 eV lower) and at Γ (one valley, 0.16 eV lower).", "The undoped values hang on the gap, and the coefficient above all on the assumption that electrons and holes have the same relaxation time. At 600 and 900 K the two sets disagree even in its sign, so the bands alone don't settle it. At 600 K they hold only for a perfect crystal, since a real one's defects can outnumber so few carriers. At 600 K the coefficient can be tens of μV/K off, since the sums count no state over 18 kT from the Fermi level. At 300 K the gap is too wide for the sums to give them.", "The highest power factor is sought among the dopings of 10¹⁷ to 10²¹ per cm³ that give the coefficient the carriers' own sign, and leave the Fermi level within 0.5 eV of the gap. At 900 K it is still rising at one of those limits. At 300 K its coefficient is under 100 μV/K in size, so the carriers' own conduction of heat would leave a poor thermoelectric."], "on_the_method": {"known_error": "In our only tests with gaps over 1 eV in r²SCAN, on three oxides and TiCoSb, whose gaps reach 2.2 eV, it fell short of all 14 measured coefficients, typically by a third."}}, "run_times": {"this_property": ["r²SCAN+SOC single point with band energies, 2 runs (4 atoms, 144 k-points): 9 s (bands at 8 k-points) and 24 s (bands at 80 k-points) on 4 vCPUs (AMD EPYC).", "r²SCAN+SOC single point with band energies (4 atoms, 144 k-points, bands at 158 k-points): 16 s on 16 vCPUs (AMD EPYC).", "BoltzTraP2, band interpolation and Boltzmann transport (4 atoms, 12 bands, 206 irreducible k-points): 12 s on 4 vCPUs (AMD EPYC).", "BoltzTraP2, band interpolation and search for valleys (4 atoms, 12 bands, 206 irreducible k-points): 6 s on 4 vCPUs (AMD EPYC).", "Together these used 7.7 vCPU-minutes."]}}